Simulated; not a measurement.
{"property": "capture of carriers at a defect's level", "host": "Hf₀.₅Zr₀.₅O₂ in hafnia's polar orthorhombic form, with Hf and Zr in alternate (001) planes", "formula": "HfZrO4", "space_group": "Pc", "defect": "W on a site of Hf", "symbol": "W_Hf", "level": "(-2/-3)", "series": ["Capture at the levels of W_Hf in Hf₀.₅Zr₀.₅O₂ in hafnia's polar orthorhombic form, with Hf and Zr in alternate (001) planes", "Capture at the (-2/-3) level of W_Hf in Hf₀.₅Zr₀.₅O₂ in hafnia's polar orthorhombic form, with Hf and Zr in alternate (001) planes, alone and with a neighbouring defect", "Capture at the (-2/-3) level of defects on a site of Hf in Hf₀.₅Zr₀.₅O₂ in hafnia's polar orthorhombic form, with Hf and Zr in alternate (001) planes", "Capture at the (-2/-3) level of W on a cation's site, in several hosts"], "method": "Every value is calculated by DFT, and not measured, in our plane-wave PAW DFT code. Each is under its method's name: the screened hybrid HSE06; DD-r²SCAN, which is r²SCAN with a share of 1/ε∞ = 0.205 of unscreened exact exchange; the middle-range hybrid HISS; or plain r²SCAN, whose gap is too narrow. The cell has 144 sites, on r²SCAN's lattice, with one mean-value k-point and smooth cutoffs centred on 510 eV (HSE06 and HISS) and 540 eV (DD-r²SCAN and r²SCAN). Each charge's start came from a search of many sites, shapes and spins in r²SCAN and HSE06, on an earlier build. HSE06 relaxed those starts. To find two states that a downhill path joins, one charge's structure is then given the other charge and relaxed. Each method relaxed both states at those spins, and followed each along the line through the minima, with closed shells kept unpolarised. Lower electronic states were searched for at both minima's structures, and not at the other points. The points take a looser SCF tolerance than the default, which moved a test's energy by under 0.2 meV. Where the carrier leaves its orbital on the defect, the difference of the two curves is extended as a straight line. Levels have Kumagai and Oba's correction (Phys. Rev. B 89, 195205), and count from that method's own band edges. The ions beyond the cell are added, as a second vibration that a point charge displaces, to the relaxation energies, Huang–Rhys factors, light, barriers and cross-sections. Cross-sections follow Alkauskas, Yan and Van de Walle (Phys. Rev. B 90, 075202), on each method's anharmonic curves. All take HSE06's electron–phonon coupling with the bands within 26 meV of the edge, uncorrected for the cell's charge, and a point charge's Sommerfeld factor at HSE06's harmonic mean mass. That analysis is by our own code. There is no spin–orbit coupling, dispersion term, vibrational entropy or narrowing of the gap by vibrations.", "lab_check": {"result": "This kind missed most of the marks that were set before it was compared with measurements. Only its levels passed. The figures are HSE06's, mostly for Si, Ge and GaN, and no gate oxide or silicon nitride was checked.", "levels": "Passed in HSE06 and DD-r²SCAN, and missed in the other two. 55 of 57 were found, and missed by 0.13 eV on average (10% of the gap), and by up to 0.67. DD-r²SCAN's missed by 0.13, HISS's by 0.18 and r²SCAN's by 0.28. Differences within a host missed by 0.14 eV, which is 90% of their mean size, though those over 0.2 eV had the right sign in 93% of pairs. The only three in oxides (Ga₂O₃ and ZnO) were all about 0.4 eV too shallow (34 to 71% of their depth). HSE06's gaps of GaN and AlN are 8% too narrow, and the other hybrids' 5 to 16% too wide. Oxides' gaps may be further off.", "relaxation_energies": "Missed. 20 were too large by 0.17 eV on average (53% of the measured mean), as an offset and not a factor, and the other hybrids' were larger still. In GaN about 0.07 eV of that comes from how the measured ones are defined. Changes within a host were good to 28%, and those over 0.1 eV had the right sign in 96% of pairs. Ten phonon energies were 37% too low, largely as they leave out the ions beyond the cell.", "light": "Missed. All 16 energies were too low, by 0.45 eV on average (17%; DD-r²SCAN's missed by 12% and HISS's by 11%) and by up to 1.3 in ZnO, though changes over 0.2 eV within a host all had the right sign. Ten widths in GaN were within 11% on average, but their order was unreliable.", "cross_sections": "Missed badly. 30 of 44 got a value. The 16 that release under three times their relaxation energy were off by a median factor of 10, and by up to 10⁵. The other 14 were off by a median factor of about 6,000, and by up to 10¹⁰ or more, nearly all too low, as were all 7 at attractive centres.", "barriers": "Missed. The cross-sections' own had a value for only 11, which missed by 0.02 eV on average, or as much as their size. Of the 16 classical barriers on the curves, 8 were under 0.1 eV, and the rest were 0.12 to 2.3 eV. So a high barrier or a small cross-section here doesn't show that the real capture is slow."}, "known_error": "A random sample, of 69 levels of 25 defects, was repeated in HSE06 in a cell about twice as large, at one k-point. In gaps over 2 eV the levels moved by 0.3% of the gap on average, the relaxation energies by 1.5% of their mean and the barriers by 5% of theirs. In narrower gaps those were 1.3%, 7% and 27%, the last mostly in a few cases. Cross-sections typically moved under twofold, but at worst by over 10⁵ (in Ge). By the later, fuller set of those repeats, about one in nine distances between the minima, and one in seven Huang–Rhys factors, moved by 10% or more. Searching 26 crossings in all coordinates changed their barriers by about 20% of their mean, and lowered 5 by over 0.1 eV. In a small cell, VASP's HSE06 repeated 172 sums of the two relaxation energies to 0.3% of their mean in the wider gaps, and to 0.5% in the narrower. In one more it ended in another electronic state, and was 55% higher. A barrier that rests on an extended curve is rough. Searching 61 defects again, with three times the random moves, found a lower state at 7 of their 183 stable charges (4%).", "definitions": "Q is the mass-weighted distance along the straight line from the higher charge's minimum (x = 0) to the lower's (x = 1). A charge's relaxation energy is its energy at the other's structure above its own minimum. Its phonon energy is from the cell's curvature along Q about that minimum, and its Huang–Rhys factor counts the phonons in its relaxation. A barrier on the curves is the least classical energy at which the two states meet, with the carrier at its band's edge. Tunnelling or a crossing off the line can make a real activation energy far lower, and a repulsive centre's field adds to it. Marcus's is (released − λ)²/4λ, for the mean relaxation energy λ, where the two are within twofold. A capture is inverted if it releases more than the final charge's relaxation energy. Light's energies are vertical ones, between the level and that band's edge. They're given where they lie in the gap and both charges keep the carrier on the defect, and don't show that it glows. A width is at half height, for a Gaussian. It takes one vibration along the line for all those in the cell, and so is narrower than they would give wherever soft and stiff ones both take part. A cross-section is for direct capture by many phonons alone, into one final structure, and is the coefficient over √(3kT/m), with the density-of-states mass. It leaves out capture through excited or hydrogen-like states, other vibrations, Auger capture and light, so a real one can be far larger. The carrier is taken to be in its band, though many oxides trap holes by themselves. A host's atom between the sites, with an empty site beside it, has sometimes just swung aside by about 1 Å, with its bonds whole. A small v is a vacancy.", "notes_with_values_in_HSE06_unless_they_name_another_method": ["In this host HSE06 traps a hole with no defect, about 0.35 eV from its band's edge. So a defect binds one only by as much as its level is deeper than that.", "Some of these results are doubtful; see the notes after them."], "band_gap_eV": {"HSE06": 5.62, "DD-r²SCAN": 6.33, "HISS": 6.49, "r²SCAN": 4.47}, "level_above_valence_band_eV": {"HSE06": 5.01, "DD-r²SCAN": 5.5, "HISS": 5.88, "r²SCAN": 4.13}, "distance_between_the_minima_u½Å": {"HSE06": 7.73, "DD-r²SCAN": 7.68, "HISS": 7.98, "r²SCAN": 7.4}, "longest_move_of_an_atom_Å": {"HSE06": 0.44, "DD-r²SCAN": 0.43, "HISS": 0.47, "r²SCAN": 0.41}, "part_of_each_relaxation_energy_from_ions_beyond_the_cell_eV": 0.29, "states": [{"charge": -2, "net_spin_μB": 2, "structure_in_HSE06": "One W lies 0.51 Å from a 7-fold site of Hf, with 6 O at 2.07 to 2.27 Å and 1 Zr at 2.87 Å.", "relaxation_energy_eV": {"HSE06": 1.26, "DD-r²SCAN": 1.33, "HISS": 1.44, "r²SCAN": 1.14}, "phonon_energy_meV": {"HSE06": 19, "DD-r²SCAN": 19, "HISS": 20, "r²SCAN": 18}, "Huang_Rhys_factor": {"HSE06": 55.0, "DD-r²SCAN": 58.0, "HISS": 61.0, "r²SCAN": 50.0}}, {"charge": -3, "net_spin_μB": 1, "structure_in_HSE06": "One W lies 0.71 Å from a 7-fold site of Hf, with 5 O at 2.04 to 2.31 Å and 1 Zr at 2.92 Å. Of the host's other atoms, these have drawn together: O–Hf from 3.44 to 2.62 Å.", "relaxation_is_a_rough_one_from_an_extended_curve_in": "HSE06, DD-r²SCAN, HISS and r²SCAN", "relaxation_energy_eV": {"HSE06": 1.37, "DD-r²SCAN": 1.43, "HISS": 1.51, "r²SCAN": 1.15}, "phonon_energy_meV": {"HSE06": 17, "DD-r²SCAN": 17, "HISS": 18, "r²SCAN": 16}, "Huang_Rhys_factor": {"HSE06": 67.0, "DD-r²SCAN": 69.0, "HISS": 70.0, "r²SCAN": 57.0}}], "electron_capture": {"reaction": "W_Hf(-2) + e⁻ → W_Hf(-3)", "centre": "repulsive", "energy_released_eV": {"HSE06": 0.61, "DD-r²SCAN": 0.83, "HISS": 0.61, "r²SCAN": 0.34}, "barrier_rests_on_an_extended_curve_in": "DD-r²SCAN", "Marcus's_barrier_eV": {"HSE06": 0.09, "DD-r²SCAN": 0.05, "HISS": 0.13, "r²SCAN": 0.14}, "absorbed_light_that_frees_the_carrier_eV": {"HSE06": 1.87, "DD-r²SCAN": 2.16, "HISS": 2.05, "r²SCAN": 1.48}, "direct_multiphonon_cross_section_at_300_K_cm²": {"HSE06": 2.3e-19, "DD-r²SCAN": 2.8e-18, "HISS": 2e-20, "r²SCAN": 2.7e-20}, "its_range_among_the_hybrids_in_decades": 2.1, "in_HSE06": {"coupling_eV_per_u½Å": 0.039, "coupling_taken_at": "W_Hf(-3)", "Sommerfeld_factor_at_300_K": 0.0004, "coefficient_at_300_K_cm³_per_s": 2e-12, "cross_section_cm²": {"150 K": 3.8e-22, "450 K": 3.3e-18}, "its_activation_energy_near_300_K_eV": 0.2}}, "hole_capture": {"reaction": "W_Hf(-3) + h⁺ → W_Hf(-2)", "centre": "attractive", "energy_released_eV": {"HSE06": 5.01, "DD-r²SCAN": 5.5, "HISS": 5.88, "r²SCAN": 4.13}, "barrier_rests_on_an_extended_curve_in": "r²SCAN", "barrier_on_the_curves_eV": {"HSE06": "over 2.5", "DD-r²SCAN": "over 2.5", "HISS": "over 2.5", "r²SCAN": "over 2.5"}, "Marcus's_barrier_eV": {"HSE06": "over 2.5", "DD-r²SCAN": "over 2.5", "HISS": "over 2.5", "r²SCAN": 1.95}, "emitted_light_eV": {"HSE06": 3.75, "DD-r²SCAN": 4.17, "HISS": 4.44, "r²SCAN": 2.99}, "its_width_at_0_K_eV": {"HSE06": 0.41, "DD-r²SCAN": 0.41, "HISS": 0.42, "r²SCAN": 0.4}, "doubts_on_the_cross_section": "In HSE06 the capture releases over three times its relaxation energy, where one vibration gives far too little, and other routes usually take over. An attractive centre often captures much faster through its hydrogen-like states.", "direct_multiphonon_cross_section_at_300_K_cm²": {"HSE06": "under 1e-24", "DD-r²SCAN": "under 1e-24", "HISS": "under 1e-24", "r²SCAN": "under 1e-24"}, "in_HSE06": {"coupling_eV_per_u½Å": 0.0033, "coupling_taken_at": "W_Hf(-3)", "Sommerfeld_factor_at_300_K": 27.0}}, "agreement_between_methods": {"the_level_lies": {"in the gap's upper half": "HSE06, DD-r²SCAN, HISS and r²SCAN"}, "the_lower_barrier_on_the_curves_is": {"the electron's": "HSE06, DD-r²SCAN, HISS and r²SCAN"}, "the_electron's_capture_is": {"not inverted": "HSE06, DD-r²SCAN, HISS and r²SCAN"}, "the_hole's_capture_is": {"inverted": "HSE06, DD-r²SCAN, HISS and r²SCAN"}, "range_of_λ_among_the_hybrids_as_percent_of_its_mean": 11}, "atoms_in_HSE06": {"orbital_that_takes_the_carrier": "By Löwdin's projections at x = 0.5 and one k-point, which can make like atoms differ, it has 48% on W1 (mostly d), 16% on Zr2 (mostly d) and 10% on Hf2 (mostly d), and 3% on the half of the atoms that is furthest from the defect.", "bonds_and_near_distances_that_change_most_Å_from_-2_to_-3": ["O4–W1 2.186 → 2.785", "O1–Hf3 3.071 → 2.624", "Hf2–O7 2.154 → 2.421", "O9–Zr2 2.200 → 2.317", "Hf1–O4 2.237 → 2.124", "O8–Hf2 2.264 → 2.373"], "columns": "atom | place at x = 0, in Å from the defect's middle | move to x = 1, in Å | moments at x = 0 and 1, in μB | Bader charges likewise", "nearest_atoms": ["W1 | 0.00 0.00 0.00 | -0.11 0.34 0.18 | 1.62 0.85 | 1.74 1.33", "O1 | -0.05 0.83 1.90 | -0.07 -0.28 0.33 | 0.06 0.01 | -1.33 -1.32", "O2 | 1.28 1.08 -1.26 | -0.11 -0.09 0.00 | 0.05 0.04 | -1.36 -1.34", "O3 | 0.79 -1.64 1.06 | 0.01 0.17 -0.08 | 0.04 0.02 | -1.36 -1.36", "O4 | 0.64 -1.42 -1.53 | 0.11 -0.16 -0.11 | 0.06 0.01 | -1.39 -1.37", "O5 | -1.24 1.57 -0.90 | -0.08 -0.04 -0.13 | 0.04 0.02 | -1.35 -1.35", "O6 | -1.76 -1.08 0.95 | -0.05 0.06 0.00 | 0.02 0.01 | -1.36 -1.36", "Zr1 | 1.81 -0.09 2.23 | 0.04 -0.02 0.07 | -0.08 -0.02 | 2.49 2.52", "Hf1 | 2.21 -2.41 -0.28 | -0.03 0.00 -0.03 | 0.03 0.01 | 2.75 2.77", "Hf2 | 2.21 2.56 -0.24 | -0.15 -0.16 0.15 | 0.03 -0.01 | 2.75 2.58", "Zr2 | -0.79 2.62 2.33 | 0.09 -0.11 -0.09 | 0.03 0.00 | 2.71 2.54", "Hf3 | -0.40 -0.09 4.80 | 0.01 -0.01 -0.05 | 0.00 0.00 | 2.77 2.77", "O7 | 3.25 3.94 -1.53 | 0.00 0.00 0.01 | 0.00 0.00 | -1.39 -1.39", "O8 | 3.46 3.98 1.00 | 0.01 -0.03 0.02 | 0.00 0.00 | -1.39 -1.39", "O9 | -2.03 3.96 3.56 | 0.04 -0.01 -0.05 | 0.00 0.00 | -1.39 -1.39"]}, "curves_in_HSE06": {"columns": "x | Q in u½Å | the cell's energy in eV above its own minimum, of W_Hf(-2) | of W_Hf(-3). Brackets mark a point that the curve leaves out, as one charge's electrons are changing their state there or before it, and a dash one that wasn't obtained.", "points": ["-0.74 | -5.71 | 2.648 | (3.474)", "-0.58 | -4.48 | 1.439 | (2.276)", "-0.41 | -3.17 | 0.625 | (1.472)", "-0.29 | -2.28 | 0.290 | (1.144)", "0.00 | 0.00 | 0.000 | (0.859)", "0.25 | 1.93 | 0.118 | 0.682", "0.50 | 3.87 | 0.357 | 0.367", "0.75 | 5.80 | 0.632 | 0.109", "1.00 | 7.73 | 0.976 | 0.000", "1.29 | 10.01 | 1.731 | 0.212", "1.48 | 11.47 | 2.530 | 0.631", "1.69 | 13.08 | 3.768 | 1.431", "1.90 | 14.66 | 5.402 | 2.631"]}, "host_crystal": {"primitive_cell_Å": ["0.0000 5.0511 0.0000", "-0.0077 0.0000 5.0781", "5.2654 0.0000 -0.0080"], "supercell_matrix": [[-2, 1, -1], [1, -2, -1], [-1, -2, 1]], "nearest_image_Å": 12.5, "means_over_directions_in_r²SCAN": {"optical_permittivity": 4.88, "static_permittivity": 23.6, "mean_longitudinal_optical_phonon_meV": 83}, "masses_of_one_band_and_valley_in_HSE06": {"electron": {"density_of_states": 1.8, "harmonic_mean": 1.8}, "hole": {"density_of_states": 2.5, "harmonic_mean": 1.7}}}, "notes_on_the_results": {"notes_with_values_in_HSE06_unless_they_name_another_method": ["W_Hf(-2) is never the lowest charge (a negative U), by at least 0.03 eV: -1 and -3 are equal at 5.03 eV from the valence band's edge."]}, "run_times": ["HSE06 relaxation and search for lower electronic states in our DFT code, 3 runs (144 atoms): 35 to 53 s each on one H100.", "HSE06 in our DFT code: both charges' relaxations, the points of both curves, and the searches for lower electronic states (144 atoms): 290 s on one H100.", "HSE06 relaxation of the perfect supercell, and band edges in the primitive cell, in our DFT code (144 atoms): 24 s on one H200.", "HSE06 electron–phonon couplings with the band edges in our DFT code (144 atoms): 105 s on one H100.", "DD-r²SCAN in our DFT code: both charges' relaxations, the points of both curves, and the searches for lower electronic states (144 atoms): 380 s on one H100.", "DD-r²SCAN relaxation of the perfect supercell, and band edges in the primitive cell, in our DFT code (144 atoms): 24 s on one H200.", "HISS in our DFT code: both charges' relaxations, the points of both curves, and the searches for lower electronic states (144 atoms): 364 s on one H100.", "HISS relaxation of the perfect supercell, and band edges in the primitive cell, in our DFT code (144 atoms): 34 s on one H200.", "r²SCAN in our DFT code: both charges' relaxations, the points of both curves, and the searches for lower electronic states (144 atoms): 1,408 s on 32 vCPUs (AMD EPYC).", "r²SCAN relaxation of the perfect supercell, and band edges in the primitive cell, in our DFT code (144 atoms): 17 s on 32 vCPUs (AMD EPYC)."]}